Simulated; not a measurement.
{"formula": "La8Ge3AsTe4", "space_group": "R-3m", "property": "plasma frequency and Fermi velocity", "method": {"name": "r²SCAN+rVV10", "program": "The DFT code and BoltzTraP2 26.3.1", "known_error": "In our tests on 28 metals, its plasma frequencies missed the measured ones by 13% in the median and were mostly too high, most of all in the magnets Fe and FeSn, at 1.7 and 2.6 times the measured."}, "notes": ["BoltzTraP2 interpolated the bands from 146 irreducible k-points. The sums over the Fermi surface are at 300 K, without spin–orbit coupling. The plasma frequency is Drude's, unscreened. All electrons are taken to have one mean free path λ, which isn't calculated. Correlations that make electrons heavier are left out."], "structure": {"cell": {"a": 8.944, "c": 22.363}, "sites": [["La", "6c", 0, 0, 0.2418], ["La", "18h", 0.1656, 0.8344, 0.092], ["Ge", "9d", 0.5, 0, 0.5], ["As", "3b", 0, 0, 0.5], ["Te", "3a", 0, 0, 0], ["Te", "9e", 0.5, 0, 0]], "relaxed_in": "r²SCAN+rVV10", "starting_structure": "a calculated one from the Alexandria database"}, "values": {"plasma_frequency_eV": 2.34, "rms_fermi_velocity_1e5_m_per_s": 5.7, "resistivity_times_mean_free_path_1e-16_ohm_m2": 51.6, "lowest_plasma_frequency_eV": 2.26, "highest_plasma_frequency_eV": 2.37, "resistivity_times_mean_free_path_along_best_axis_1e-16_ohm_m2": 50.4, "resistivity_times_mean_free_path_along_worst_axis_1e-16_ohm_m2": 54.2}, "ground_state": {"method": "r²SCAN+rVV10", "program": "dft", "energy_above_hull_meV_per_atom": 0, "magnetic_order": "none"}, "notes_on_the_results": {"notes": ["The plasma frequency is 2.37 eV in the ab plane and 2.26 along c, with a root mean square of 2.34. On their own k-mesh, these sums have 0.21 states per eV and atom at the Fermi level.", "The resistivity times λ is 50.4 × 10⁻¹⁶ Ω m² in the ab plane and 54.2 along c, with a harmonic mean of 51.6."]}, "run_times": {"this_property": ["r²SCAN+rVV10 single point with band energies, 5 runs (16 atoms, 108 k-points): from 20 s (bands at 28 k-points) to 73 s (bands at 320 k-points) on 16 vCPUs (AMD EPYC), summing to 3.6 min.", "BoltzTraP2, band interpolation and Boltzmann transport, 3 runs (16 atoms, 3 bands): from 2 s (49 irreducible k-points) to 3 s (146 irreducible k-points) on 4 vCPUs (AMD EPYC), summing to 8 s.", "Together these used 58 vCPU-minutes."]}}